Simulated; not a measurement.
{"formula": "Cs2RbTlCl4", "space_group": "P2/m", "property": "electric field gradients and quadrupole couplings", "method": {"name": "r²SCAN+rVV10", "program": "dft", "known_error": "In our tests on 74 crystals, 83 quadrupole couplings of various elements lay typically 10% from the measured ones, and within 25% four times in five, though small ones can be far off."}, "notes": ["The gradients are for atoms at rest. Vzz is the tensor's principal value of largest size. A coupling is the size of eQVzz/h, for the isotope's tabulated quadrupole moment Q (Stone, IAEA, INDC(NDS)-0833, 2021). A site's number counts its element's sites in the structure's order.", "Spin–orbit coupling is left out, which can move the gradients at and beside Tl. In our tests it moved some heavy elements' by next to nothing, and Bi's in Bi₂Se₃ by over half.", "We haven't compared a gradient at Tl with measurement, so the known error doesn't cover it.", "The remaining notes are on the crystal's structure and ground state.", "Without spin–orbit coupling, the gap in r²SCAN+rVV10 of a halide of Tl or Pb is typically about 10% too narrow.", "With spin–orbit coupling a gap in r²SCAN+rVV10 is usually too narrow, so it needn't be nearer the real one than the gap without."], "structure": {"cell": {"a": 8.163, "b": 4.72, "c": 8.198, "beta": 109.39}, "sites": [["Cs", "1a", 0, 0, 0], ["Cs", "1e", 0.5, 0.5, 0], ["Rb", "1f", 0, 0.5, 0.5], ["Tl", "1g", 0.5, 0, 0.5], ["Cl", "2m", 0.2462, 0, 0.7309], ["Cl", "2n", 0.2588, 0.5, 0.2702]], "relaxed_in": "r²SCAN+rVV10", "starting_structure": "a calculated one from the Alexandria database"}, "values": {"sites": {"Cs1": {"Vzz_1e21_V_per_m2": -3.28, "asymmetry": 0.24, "isotope": "133Cs", "quadrupole_coupling_size_MHz": 0.272, "highest_NQR_line_MHz": 0.058}, "Cs2": {"Vzz_1e21_V_per_m2": -3.91, "asymmetry": 0.27, "isotope": "133Cs", "quadrupole_coupling_size_MHz": 0.324, "highest_NQR_line_MHz": 0.069}, "Rb": {"Vzz_1e21_V_per_m2": 1.78, "asymmetry": 0.23, "isotope": "87Rb", "quadrupole_coupling_size_MHz": 5.73, "highest_NQR_line_MHz": 2.89}, "Tl": {"Vzz_1e21_V_per_m2": 2.1, "asymmetry": 0.09}, "Cl1": {"Vzz_1e21_V_per_m2": 1.46, "asymmetry": 0.02, "Vzz_axis": "along its bonds to Cs and Tl", "isotope": "35Cl", "quadrupole_coupling_size_MHz": 2.87, "highest_NQR_line_MHz": 1.44}, "Cl2": {"Vzz_1e21_V_per_m2": -1.4, "asymmetry": 0.1, "Vzz_axis": "along its bonds to Cs and Rb", "isotope": "35Cl", "quadrupole_coupling_size_MHz": 2.77, "highest_NQR_line_MHz": 1.39}}}, "ground_state": {"method": "r²SCAN+rVV10", "program": "dft", "energy_above_hull_meV_per_atom": 36, "magnetic_order": "none"}, "notes_on_the_results": {"notes": ["By Löwdin's projections, Cl1's p orbital along the axis of Vzz holds 1.83 electrons, and the two across it 1.88 each on average; Cl2's p orbital along the axis of Vzz holds 1.87 electrons, and the two across it 1.83 each on average. These counts move charge from anions to cations, so they compare only between sites with like neighbours, and to about 0.03 electron. In our tests an imbalance of under 0.2 electron followed the gradient poorly."]}, "run_times": {"this_property": ["r²SCAN+rVV10 single point with electric field gradients (8 atoms, 120 k-points): 17 s on 4 vCPUs (Intel Xeon).", "r²SCAN+rVV10 single point (8 atoms, 120 k-points): 12 s on 4 vCPUs (AMD EPYC).", "Together these used 1.9 vCPU-minutes."]}}